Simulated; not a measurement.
{"material": "amorphous Ti₆₇Bi₃₃ oxide", "nominal_atomic_percent": {"Bi": 11.64, "O": 64.73, "Ti": 23.63}, "how_its_cells_were_made": "The learned potential PET-MAD-S 1.6 cooled 6 melts of about 102 atoms (starting temperature 3100 to 3700 K) at 68 to 82 K/ps, with its pressure corrected to DFT's, to 45% of their starting temperature, and then to 300 K in a few ps. VASP, in r²SCAN+rVV10 without spin, then relaxed each glass's atoms and volume at 0 K. Springs kept the hot anions from pairing. So fast a quench leaves more disorder than a real glass has, and the composition may really crystallise or unmix.", "cell": "Number 5 of 6. One cell's values scatter about the glass's.", "atoms_in_the_cell": {"Bi": 12, "O": 66, "Ti": 24}, "structure": {"method": "A learned potential's quench, last relaxed in r²SCAN+rVV10 by our DFT code.", "cubic_cell_side_angstrom": 10.917, "positions_angstrom": {"Bi": [[5.07, 4.25, 7.59], [10.39, 6.18, 3.44], [10.43, 0.87, 0.16], [0.16, 7.89, 9.98], [4.05, 3.63, 3.5], [3.63, 8.42, 0.45], [3.18, 1.87, 0.0], [4.1, 10.8, 3.18], [6.52, 1.11, 6.57], [8.92, 9.46, 4.94], [9.57, 4.74, 0.06], [7.01, 2.4, 9.91]], "O": [[1.33, 7.4, 3.24], [6.13, 7.87, 4.99], [0.1, 4.75, 6.93], [0.43, 10.06, 3.71], [2.67, 9.62, 2.09], [8.83, 5.41, 8.4], [2.09, 4.01, 10.41], [10.46, 3.33, 8.91], [7.04, 3.38, 7.95], [3.12, 10.5, 10.45], [3.26, 5.43, 4.46], [6.5, 6.88, 1.32], [7.69, 8.69, 2.75], [0.36, 9.96, 0.68], [4.13, 8.05, 7.11], [1.23, 1.93, 1.01], [9.03, 1.99, 7.13], [9.65, 1.21, 4.45], [0.33, 5.04, 1.64], [7.58, 3.25, 3.38], [8.64, 4.96, 5.94], [1.26, 1.92, 3.7], [6.62, 0.28, 0.15], [0.72, 1.55, 6.58], [2.66, 3.38, 5.77], [7.27, 4.22, 0.54], [6.79, 6.75, 7.15], [4.67, 2.25, 6.85], [5.12, 3.4, 10.19], [1.85, 9.25, 7.13], [4.22, 7.26, 2.74], [5.79, 4.64, 5.61], [0.54, 5.75, 10.06], [2.58, 0.45, 5.33], [8.77, 5.7, 1.94], [9.42, 7.46, 5.49], [2.24, 2.77, 8.33], [8.96, 10.9, 9.06], [0.46, 7.23, 7.88], [3.28, 0.27, 7.82], [3.79, 5.9, 0.23], [1.7, 7.45, 0.75], [6.14, 5.92, 9.61], [9.91, 2.79, 2.07], [2.48, 5.46, 7.8], [2.53, 4.09, 2.06], [8.73, 6.75, 10.52], [3.37, 8.92, 4.66], [10.11, 7.94, 1.93], [7.02, 6.08, 3.66], [0.64, 0.21, 9.02], [8.02, 9.16, 0.22], [5.33, 4.56, 2.1], [7.54, 9.71, 6.53], [8.96, 0.35, 1.75], [6.38, 0.66, 8.62], [4.05, 1.62, 1.91], [6.55, 8.66, 8.83], [0.7, 4.42, 4.2], [2.35, 8.25, 9.32], [9.01, 7.91, 8.18], [5.17, 10.29, 6.25], [1.82, 6.86, 5.75], [7.01, 0.59, 3.21], [10.3, 10.37, 6.33], [5.46, 9.49, 2.11]], "Ti": [[2.2, 10.19, 8.89], [2.0, 5.43, 0.64], [7.38, 10.17, 9.58], [1.7, 4.91, 5.64], [0.83, 9.08, 2.24], [7.21, 10.39, 1.75], [7.2, 4.66, 2.39], [8.36, 7.64, 1.26], [2.9, 7.24, 4.08], [10.24, 0.67, 7.62], [2.41, 7.33, 7.51], [9.28, 3.84, 7.41], [9.81, 6.67, 7.14], [8.64, 1.7, 3.08], [0.59, 0.71, 4.85], [7.54, 6.97, 8.93], [5.45, 5.09, 0.15], [7.08, 5.86, 5.5], [5.99, 7.67, 2.96], [0.79, 3.17, 2.45], [6.03, 8.59, 6.69], [3.31, 9.86, 6.24], [2.71, 1.86, 6.83], [1.21, 4.25, 8.73]]}}, "density": {"method": "The volume that VASP's r²SCAN+rVV10 gave after the learned potential's quench.", "known_error": "It was 4% from the measured density (root mean square) in 45 oxide glasses and dense films.", "g_per_cm3": 6.02}, "thermal_conductivity": {"method": "Calculated by the harmonic theory of Allen and Feldman, in r²SCAN+rVV10 without spin, by our plane-wave PAW DFT code. That relaxed the cell's atoms again at its volume, to 0.003 eV/Å, and found its force constants by perturbation theory, at 500 eV and Γ. They were interpolated to 4×4×4 wavevectors, with the long-ranged forces of the Born charges. A mode's diffusivity sums its couplings to the others by the heat flux, and we gave that sum's delta function a Gaussian's standard deviation of 1.1 meV, which is four spacings of the lower half of the modes. The modes have Bose–Einstein statistics, and the structure is frozen at every temperature. Anharmonicity, the long free paths of sound waves, any electrons' heat and a film's interfaces are left out.", "known_error": "It usually reads low, and it failed its check on films. For about 55 bulk oxide glasses at room temperature, it gave a median 0.8 of the measured value, and 0.65 to 1.1 for eight in ten. About a quarter of those were measured as diffusivities, which we multiplied by our own heat capacities. For 19 oxide and nitride films the median was 0.8 too, but that range was 0.5 to 1.6, and it predicted the changes between one laboratory's films no better than assuming none. In–Zn and In–Ga–Zn oxides read 0.45 to 0.75, and no oxide of Hf or Zr could be checked. Other temperatures are nearly unchecked, and the cold values can be much lower still, as Si₃N₄'s was at 100 K.", "at_300_k_w_per_m_k": 0.885, "along_x_y_and_z_at_300_k_w_per_m_k": [0.849, 0.907, 0.9], "by_temperature_w_per_m_k": {"100 K": 0.384, "150 K": 0.573, "200 K": 0.714, "250 K": 0.814, "300 K": 0.885, "400 K": 0.974, "500 K": 1.02, "600 K": 1.05}}, "dielectric_response": {"method": "Perturbation theory in r²SCAN+rVV10 by our DFT code, on a shifted 2×2×2 mesh, with the ions' part from the harmonic modes at Γ. One soft mode can dominate that part in a cell.", "known_error": "These weren't themselves checked against measurements. In 356 oxide cells both constants were a median 2% above those of a method in VASP, whose static constant erred by about 25% against measured oxides. That one was 1.6 to 1.8 times too high for five of nine films with much La or Zr, and only 0.4 to 0.6 of the four highest measured constants, those of Nb₂O₅, SrTa₂O₆, LaLuO₃ and a bismuth borate.", "electronic_dielectric_constant": 5.74, "static_dielectric_constant": 36.5, "mean_born_charges_e": {"Bi": 4.47, "O": -2.78, "Ti": 5.39}}, "run_times": ["r²SCAN+rVV10 relaxation, perturbation theory with a field and Allen–Feldman sums in our DFT code (102 atoms): 656 s on 16 vCPUs (AMD EPYC)."]}